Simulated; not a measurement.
{"formula": "TiAl3", "space_group": "I4/mmm", "property": "orbital make-up of the electronic states", "method": {"name": "r²SCAN, with Löwdin's projections of the states", "program": "our DFT code", "known_error": "In our tests on 61 crystals, our DFT code and VASP agreed within 0.05 eV on a centre and 1 point on a share nine times in ten, but another choice of orbitals often changes a share by 10 to 60% of itself, and typically moves a centre by 0.1 eV, or by 0.3 for an early metal's d and 0.7 for a metal's p."}, "notes": ["Our DFT code projects the states on free atoms' orbitals, made orthogonal by Löwdin's method, and our own script averages over energy, so counts and shares are approximate.", "A shell's centre is the mean energy of the middle 80% of its filled states, over all its element's atoms, and its marks are the means around their 10% and 90% points. Its count includes its share of the bonds, so a formally empty shell has one too.", "Energies are from the Fermi level, and states are counted down to −17 eV. A shell may have gaps between its marks, so its centre is a mean and needn't be a level. Weight in a distant band can pull a mark far out, and the centre too.", "Densities of states are of both spins, and are converged to about 5%, except beside narrow peaks and in dips. Those at the Fermi level are averaged over about 0.1 eV, so beside a steep edge they take in its tail.", "The rest of the states lies in shells that aren't named, such as most elements' outer s, or in no orbital, as between the atoms. Most metals' empty p shells aren't projected on, so their neighbours' counts and shares take in part of that weight."], "values": {"filled_shells": {"Ti 3d": {"electrons_per_atom": 3.2, "centre_eV": -1.63, "lower_mark_eV": -4.5, "upper_mark_eV": -0.3}, "Al 3p": {"electrons_per_atom": 2.2, "centre_eV": -3.74, "lower_mark_eV": -7.9, "upper_mark_eV": -1.0}}, "states_at_the_fermi_level_per_eV_per_atom": 0.31, "mean_states_per_eV_per_atom_in_ranges_from_the_fermi_level": {"−1.5 to 0 eV": 0.55, "−0.3 to 0 eV": 0.37, "0 to 0.3 eV": 0.32, "0 to 1.5 eV": 0.43}, "shares_at_the_fermi_level_percent": {"Ti 3d": 66, "Al 3p": 25, "the rest": 8}, "states_at_the_fermi_level_per_eV_per_atom_of_its_element": {"Ti 3d": 0.82, "Al 3p": 0.1}}, "structure": {"cell": {"a": 3.853, "c": 33.607}, "sites": [["Ti", "4e", 0, 0, 0.0583], ["Ti", "4e", 0, 0, 0.3136], ["Al", "4c", 0, 0.5, 0], ["Al", "4d", 0, 0.5, 0.25], ["Al", "4e", 0, 0, 0.1873], ["Al", "4e", 0, 0, 0.4377], ["Al", "8g", 0, 0.5, 0.1236]], "relaxed_in": "r²SCAN", "starting_structure": "a calculated one from the Materials Cloud three-dimensional crystals database, as copied in the data set Massive Atomic Diversity"}, "ground_state": {"method": "r²SCAN", "program": "our DFT code", "energy_above_hull_meV_per_atom": 0, "magnetic_order": "none"}, "notes_on_the_results": {"notes": ["Within 1.5 eV of the Fermi level the density of states, per eV and atom and averaged over about 0.1 eV, is highest (0.87) at the upper end of that range. Within 1.5 eV of the Fermi level it is lowest (0.27) at +0.85 eV."]}, "run_times": {"this_property": ["Our DFT code, r²SCAN single point with density of states (16 atoms, 9×9×9 k-mesh, 17×17×17 k-mesh for the density of states): 67 s on 16 vCPUs (AMD EPYC)."]}}